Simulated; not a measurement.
{"reaction": "[Lu(NMe2)3]2 → 2 Lu(NMe2)3", "what": "Splitting the dimer of tris(dimethylamido)lutetium, in the gas", "ligands": {"NMe2": "dimethylamido"}, "about": "Each species is calculated as one uncharged molecule in vacuum, in its lowest form found, whatever its form in a real solid, liquid or vapour. Molecules are chosen to fill series, and some have never been made.", "series": ["Splitting the dimer of M(NMe2)3, in the gas", "Splitting the dimer of LuZ3, in the gas"], "method": {"program": "The DFT code, in Gaussian basis sets, with all electrons and scalar relativity (X2C).", "structures": "Shapes, conformers and spins were searched with the learned potential OrbMol-v2. The lowest few of each spin were then relaxed in PBE0-D3(BJ), which also gave the harmonic vibrations. That used x2c-TZVPPall on C and H, and the energies' basis on other atoms.", "energies": "Single points on those structures, each with a search for lower electronic states, in x2c-TZVPPall (quadruple zeta from K on) with added diffuse functions, and with no counterpoise correction. Open shells are unrestricted, and so is a singlet where that lowers it. Each species has the spin that is lowest in ωB97M-V, which is the main method. ωB97M(2) is a double hybrid.", "thermal_terms": "An ideal gas at 1 bar, of rigid rotors with PBE0-D3(BJ)'s unscaled harmonic vibrations. The entropy of modes under about 100 cm⁻¹ is damped by Grimme's formula. Only one conformer counts, so entropies and free energies of floppy molecules are rough. All the methods share these terms, and the spin–orbit shift.", "charges_and_bond_orders": "Intrinsic charges and spin populations come from the DFT code's own form of intrinsic atomic orbitals, and bond orders are Wiberg–Mayer indices in similar orbitals.", "spin_orbit_coupling": "Its shift is that of self-consistent two-component PBE0, in a triple-zeta basis with spin–orbit core potentials on heavy atoms. A light degenerate radical has its first-order lowering instead, and a free F, Cl or Br atom has its hydride's shift plus that lowering (an atom's from the DFT code's built-in PBE atom)."}, "check_against_measurements": "This reaction counts as unchecked, as the check had too few cases like it. On 20 measured enthalpies of splitting dimers (halides of Li, Na, K, Al, Ga, In, Sn and Fe, and Al2Me6), ωB97M-V is off by a mean of 5 kJ/mol (3.1%), and passes the marks that were set beforehand.", "check_of_the_search": "Of 139 random reactions that were searched again, with 2.5 times the effort and other random starts, 0 of 263 species and 2 of 32 saddles came out over 4 kJ/mol lower. The largest fall in a barrier was 41 kJ/mol (13%). The reaction enthalpies moved by a mean of 0.1 kJ/mol (0.04%). That leaves out 1 whose repeat hadn't ended.", "products_less_reactants": {"enthalpy_at_298_K_kJ_per_mol": {"ωB97M-V": 279.6, "PBE0-D3(BJ)": 271.6, "r²SCAN-D4": 276.0, "ωB97M(2)": 283.4}, "agreement": "The 4 values agree on its sign. They span 12 kJ/mol, or 4% of ωB97M-V's.", "its_parts_kJ_per_mol": {"ωB97M-V electronic energy": 284.6, "spin–orbit shift": -0.6, "PBE0-D3(BJ) zero-point energy": -3.2, "heating to 298 K": -1.3}, "PBE0-D3(BJ)_entropy_at_298_K_J_per_mol_K": 198, "ωB97M-V_Gibbs_energy_at_1_bar_kJ_per_mol": {"298 K": 221, "500 K": 179, "700 K": 138}, "D3(BJ)_dispersion's_part_of_PBE0's_value_kJ_per_mol": 51.6}, "ceilings_on_the_rate": {"method": "A rough ceiling, as no path was searched: the equilibrium constant, times the rate at which the two products would rejoin if every collision of hard spheres 5 Å across did so, and at most kT/h. A barrier to rejoining, a change of spin or the need to line up makes the real rate lower, perhaps by powers of ten. It's the forward rate alone, in the high-pressure limit, so a small molecule at a reactor's pressure can be far slower, and a surface far faster. The rates aren't checked against measurements, and an error of 10 kJ/mol changes one 8-fold at 300 °C. The methods share their entropies, whose error can be tenfold too, and isn't in the spread.", "200 °C": {"log10_of_the_rate_per_s": {"ωB97M-V": -11.2, "PBE0-D3(BJ)": -10.3, "r²SCAN-D4": -10.8, "ωB97M(2)": -11.6}, "spread_across_methods_in_powers_of_ten": 1.3, "in_ωB97M-V": {"set_by": "the products' parting", "ΔH_kJ_per_mol": 277, "log10_of_the_prefactor_of_exp(−ΔH/RT)_per_s": 19.3}}, "300 °C": {"log10_of_the_rate_per_s": {"ωB97M-V": -5.8, "PBE0-D3(BJ)": -5.1, "r²SCAN-D4": -5.5, "ωB97M(2)": -6.2}, "spread_across_methods_in_powers_of_ten": 1.1, "in_ωB97M-V": {"set_by": "the products' parting", "ΔH_kJ_per_mol": 275, "log10_of_the_prefactor_of_exp(−ΔH/RT)_per_s": 19.2}}, "400 °C": {"log10_of_the_rate_per_s": {"ωB97M-V": -2.1, "PBE0-D3(BJ)": -1.4, "r²SCAN-D4": -1.8, "ωB97M(2)": -2.4}, "spread_across_methods_in_powers_of_ten": 0.9, "in_ωB97M-V": {"set_by": "the products' parting", "ΔH_kJ_per_mol": 273, "log10_of_the_prefactor_of_exp(−ΔH/RT)_per_s": 19.1}}}, "species": [{"species": "[Lu(NMe2)3]2", "name": "tris(dimethylamido)lutetium dimer", "formula": "C12H36Lu2N6", "spin": "singlet", "starts_relaxed": {"by the learned potential": 88, "by DFT, until clearly higher": 3}, "in_PBE0-D3(BJ)": {"bonds_to_the_centre": [{"ligand": "NMe2", "count": 3, "distances_Å": {"Lu–N": 2.11}, "bond_order": 0.88, "relaxed_force_constant_N_per_m": 233, "ligand's_intrinsic_charge_e": -0.39}, {"ligand": "NMe2", "count": 1, "distances_Å": {"Lu–N": 2.121}, "bond_order": 0.88, "relaxed_force_constant_N_per_m": 232, "ligand's_intrinsic_charge_e": -0.41}, {"ligand": "NMe2", "count": 2, "binds": "bridging", "distances_Å": {"Lu–N": [2.306, 2.322]}, "sum_of_those_bonds'_orders": 0.97, "ligand's_intrinsic_charge_e": -0.35}], "angles_degrees": {"N–Lu–N": [84, 109, 112, 114, 119]}, "distance_between_the_centres_Å": 3.38, "bond_order_between_the_centres": 0.04, "centre's_charge_e": {"intrinsic": 1.16, "Bader": 2.06}, "dipole_moment_D": 0.61, "highest_filled_level_eV": -5.47, "orbital_gap_eV": 4.73, "zero_point_energy_kJ_per_mol": 1274.3, "entropy_at_298_K_J_per_mol_K": 876, "strongest_harmonic_infrared_bands_[cm⁻¹,km/mol]": [[978, 282], [1276, 237], [2941, 806], [2961, 473], [2973, 260]], "atoms_Å": "Lu 0.000 0.000 0.000; C 4.615 1.378 -2.031; N 3.565 0.730 -2.763; C 4.083 -0.296 -3.629; H 5.360 1.846 -2.694; H 5.168 0.680 -1.381; H 4.216 2.168 -1.389; H 4.790 0.093 -4.380; H 4.606 -1.096 -3.079; H 3.275 -0.787 -4.195; C -2.413 -0.689 1.874; N -2.027 -0.266 0.552; C -3.186 -0.080 -0.276; H -3.052 0.051 2.383; H -2.974 -1.637 1.863; H -1.536 -0.847 2.512; H -2.908 0.236 -1.288; H -3.868 0.690 0.121; H -3.780 -1.002 -0.383; C 2.834 -0.114 0.951; N 1.496 -0.233 1.469; C 1.514 -0.469 2.885; H 3.394 0.720 1.405; H 2.839 0.066 -0.136; H 3.435 -1.024 1.110; H 2.039 -1.402 3.148; H 2.021 0.341 3.436; H 0.500 -0.543 3.285; Lu 1.465 0.856 -2.923; C -0.639 1.271 -5.249; N 0.750 1.170 -4.894; C 1.582 1.286 -6.063; H -0.957 0.478 -5.946; H -1.285 1.193 -4.367; H -0.882 2.231 -5.733; H 1.441 2.248 -6.582; H 2.642 1.217 -5.799; H 1.376 0.497 -6.805; C 1.257 2.905 -0.506; N 0.395 1.950 -1.197; C -0.840 2.618 -1.599; H 1.531 3.756 -1.148; H 0.772 3.329 0.384; H 2.180 2.427 -0.172; H -1.396 3.013 -0.738; H -1.508 1.928 -2.122; H -0.653 3.462 -2.277; C 1.479 -2.180 -1.842; N 0.567 -1.049 -1.982; C -0.632 -1.485 -2.694; H 1.029 -3.004 -1.270; H 1.766 -2.597 -2.817; H 2.395 -1.879 -1.331; H -0.400 -1.865 -3.698; H -1.337 -0.658 -2.824; H -1.167 -2.281 -2.158"}}, {"species": "Lu(NMe2)3", "name": "tris(dimethylamido)lutetium", "formula": "C6H18LuN3", "spin": "singlet", "starts_relaxed": {"by the learned potential": 36, "by DFT, until clearly higher": 1}, "in_PBE0-D3(BJ)": {"bonds_to_the_centre": [{"ligand": "NMe2", "count": 3, "distances_Å": {"Lu–N": 2.115}, "bond_order": 0.9, "relaxed_force_constant_N_per_m": 237, "ligand's_intrinsic_charge_e": -0.42}], "angles_degrees": {"N–Lu–N": [120]}, "centre's_charge_e": {"intrinsic": 1.25, "Bader": 2.07}, "dipole_moment_D": 0.2, "highest_filled_level_eV": -5.51, "orbital_gap_eV": 4.21, "zero_point_energy_kJ_per_mol": 635.5, "entropy_at_298_K_J_per_mol_K": 537, "strongest_harmonic_infrared_bands_[cm⁻¹,km/mol]": [[981, 375], [1274, 146], [2947, 880], [2972, 352], [3063, 213]], "atoms_Å": "Lu 0.000 0.000 0.000; C 2.386 -1.793 1.117; N 1.902 -0.921 0.078; C 2.909 -0.739 -0.938; H 2.638 -2.797 0.738; H 1.641 -1.922 1.908; H 3.297 -1.400 1.596; H 2.547 -0.095 -1.747; H 3.828 -0.279 -0.542; H 3.207 -1.693 -1.401; C 0.657 2.332 -2.071; N -0.345 1.605 -1.334; C -1.658 2.127 -1.622; H 1.662 1.962 -1.845; H 0.650 3.407 -1.829; H 0.516 2.253 -3.160; H -1.903 2.064 -2.694; H -1.761 3.186 -1.335; H -2.434 1.570 -1.086; C -2.737 0.109 1.623; N -1.521 -0.608 1.338; C -1.460 -1.826 2.107; H -3.637 -0.473 1.366; H -2.824 0.367 2.691; H -2.786 1.048 1.064; H -0.550 -2.392 1.885; H -1.469 -1.638 3.192; H -2.311 -2.493 1.895"}}], "notes_on_the_results": {"remarks": ["The dimer is bridged by 2 NMe2."]}, "run_times": ["search over shapes, conformers and spins, with the learned potential OrbMol-v2, 2 runs (28 to 56 atoms): 330 to 1,013 s each on 4 vCPUs (AMD EPYC, Intel Xeon).", "PBE0-D3(BJ) relaxations and vibrations, in the DFT code (56 atoms): 3,794 s on 32 vCPUs (Intel Xeon).", "single points in four functionals, with PBE0's charges and bond orders, in the DFT code (56 atoms): 1,616 s on 32 vCPUs (Intel Xeon).", "PBE0-D3(BJ) relaxations and vibrations, in the DFT code (28 atoms): 303 s on 16 vCPUs (AMD EPYC).", "single points in four functionals, with PBE0's charges and bond orders, in the DFT code (28 atoms): 162 s on 16 vCPUs (AMD EPYC).", "PBE0 single points without and with spin–orbit coupling, in the DFT code (56 atoms): 213 s on 32 vCPUs (Intel Xeon).", "PBE0 single points without and with spin–orbit coupling, in the DFT code (28 atoms): 42 s on 8 vCPUs (AMD EPYC)."]}